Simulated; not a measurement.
{"formula": "K(NH3)2NH2", "space_group": "C222_1", "property": "Bader charges", "method": {"name": "r²SCAN+rVV10, with Bader's analysis of the density", "program": "our DFT code", "known_error": "In our tests on over 100 crystals, our DFT code's and VASP's mean charges of an element differed by 0.01 e in the median, and by about 0.3 e at most, in perchlorates, where our DFT code's match a calculation with all the electrons."}, "notes": ["Sites are numbered by element in the order of the structure's list, and are given only where an element's atoms differ by 0.05 e or more.", "A Bader charge is not an oxidation state: in a salt it's usually smaller, and in an alloy it also counts how the atoms share the space.", "Our own script averages the atoms' charges, and gives any maximum of the density on a bond between two like atoms of a non-metal or metalloid to those atoms.", "The remaining notes are on the crystal's structure and ground state.", "The gap in r²SCAN+rVV10 is typically 20 to 30% too narrow, by our tests."], "structure": {"cell": {"a": 6.699, "b": 9.759, "c": 6.514}, "sites": [["K", "4b", 0, 0.0619, 0.25], ["N", "4a", 0.6783, 0, 0], ["N", "8c", 0.2307, 0.1799, 0.912], ["H", "8c", 0.0818, 0.4968, 0.8783], ["H", "8c", 0.1314, 0.3426, 0.4695], ["H", "8c", 0.2072, 0.2829, 0.9378], ["H", "8c", 0.2438, 0.1649, 0.7574]], "relaxed_in": "r²SCAN+rVV10", "starting_structure": "a calculated one from the Materials Project"}, "values": {"mean_charges_e": {"K": 0.85, "N": -1.25, "H": 0.36}, "charges_of_unlike_sites_e": {"N1": -1.3, "N2": -1.22, "H1": 0.28, "H2": 0.37, "H3": 0.41, "H4": 0.39}, "mean_basin_volumes_Å3": {"K": 19.2, "N": 18.5, "H": 4.0}}, "ground_state": {"method": "r²SCAN+rVV10", "program": "our DFT code", "energy_above_hull_meV_per_atom": 0, "magnetic_order": "none"}, "run_times": {"this_property": ["Our DFT code, r²SCAN+rVV10 single point with Bader charges (24 atoms, 192 k-points): 7 s on 16 vCPUs (AMD EPYC)."]}}